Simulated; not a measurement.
{"material": "amorphous Ta₀.₈Ba₀.₂O₂.₂ on SiGe₃", "family": "amorphous insulators on silicon, germanium and other cubic channels", "design": {"channel": "SiGe3", "host": "Ta", "guest": "Ba", "share": 0.2, "nitrogen": 0}, "what": "one periodic stack of amorphous Ta₀.₈Ba₀.₂O₂.₂ and SiGe₃(001), with two interfaces", "formula": "Ba7Ta28Ge64O93Si24", "method": "A stack is periodic, with two abrupt interfaces on SiGe₃(001), and has no native oxide, interlayer, hydrogen or fixed charge. The insulator has just enough extra anions to take the electrons of the faces' cut bonds. The channel is an unstrained, ordered cell of eight atoms, and not a random alloy. The insulator was melted and quenched between the faces by the learned potential PET-MAD, with every mass set to 25 u, under restraints that keep the channel whole, its back bonds free of anions, the anions apart and the film unpolarised. Then r²SCAN relaxed it for up to about eight steps at one k-point, with the channel's inner planes held, and lined up the two sides by the potentials at their atoms. The insulator's edges are medians over 6 cells of the glass alone, which PET-MAD quenched and r²SCAN relaxed. They are from PBE0 with 1/ε∞ of exact exchange, in one snapshot of PET-MAD's zero-point and 300 K vibrations. The channel's edges are HSE06's at r²SCAN's lattice, with the valence edge raised as spin–orbit coupling raises r²SCAN's. The code is our DFT code, but for the channel's lattice and spin–orbit shift and the glass's ε∞, which are VASP's.", "check_against_measurements": {"summary": "This method failed its check, against internal photoemission from one group on 12 channels and photoemission from seven groups on silicon. Between channels, a change in the insulator's conduction edge over the channel's valence edge was 0.68 eV off (root mean square), where 0.5 was allowed and predicting no change gives 0.70. A change of insulator was 0.69 eV off for electrons, against 0.64, and 0.87 for holes, against 0.92. Without silica, both were about twice as far off as predicting no change. Against internal photoemission, the conduction edges of insulators other than silica lay 0.5 eV too low on silicon, on average, and 0.5 eV too high on germanium. Barriers for holes were 0.7 eV too high on average, and Al₂O₃'s and HfO₂'s on silicon 0.9 to 2.3 eV too high. Nine of the alloy channels weren't compared, SiGe among them. The channel's gap, which the barrier for electrons subtracts, is unchecked, as are the density, the permittivity and the bonds.", "properties": {}}, "caveats": ["The potential feels no long-range field, and it sets where the ions near the interface end up, and so the interface's dipole. Melting eight pairs again in r²SCAN moved their mean barriers by up to 0.7 eV, and the standard errors leave that out.", "A stack has a gap if r²SCAN gives it over 0.3 eV at its one k-point. The others are averaged in, and the mean is unsound if they are the majority.", "By our own rule, a cell is partly crystallised if its cations' strongest Bragg peak is over half a perfect crystal's. Glassy ones have 0.15 to 0.4 of it, and some lie between.", "The hybrid's gaps of these glasses can miss those of real films by about 2 eV either way. Silica's is 9.9 eV against a measured 8.9 (Afanas'ev and Stesmans, 2000)."], "this_stack": {"electron_barrier_ev": 1.842, "hole_barrier_ev": 3.042, "r2scan_gap_at_one_k_point_ev": 1.286}, "mean_of_all_stacks": {"electron_barrier_ev": 1.442, "hole_barrier_ev": 3.443, "percent_with_a_gap": 100.0}, "partly_crystallised": false, "strongest_bragg_peak_of_the_cations": 0.308, "mean_atom_of_the_channel_faces": {"bonds_to_insulator_anions": 2.062, "bonds_to_insulator_cations": 0.0, "bonds_along_the_face": 0.0, "share_with_under_four_bonds": 0.0}, "largest_force_left_ev_angstrom": 0.113, "quench_ps": 14.1, "structure_from_learned_potential": {"lattice_angstrom": [[11.229, 0.0, 0.0], [0.0, 11.229, 0.0], [0.0, 0.0, 32.241]], "sites_fractional": [["Ge", 0.9817, 0.99, 0.4309], ["Ge", 0.2757, 0.2767, 0.4321], ["Ge", 0.9927, 0.4817, 0.4334], ["Ge", 0.2822, 0.7766, 0.4321], ["Ge", 0.4985, 0.9839, 0.4392], ["Ge", 0.7713, 0.2843, 0.4298], ["Ge", 0.491, 0.4903, 0.4233], ["Ge", 0.7734, 0.7796, 0.4377], ["Ge", 0.3779, 0.1171, 0.3943], ["Ge", 0.3702, 0.6298, 0.3866], ["Ge", 0.8697, 0.128, 0.3892], ["Ge", 0.8787, 0.631, 0.3942], ["Si", 0.1318, 0.3788, 0.3892], ["Si", 0.1328, 0.8829, 0.3922], ["Si", 0.6334, 0.3827, 0.3845], ["Si", 0.6319, 0.8814, 0.392], ["Si", 0.2514, 0.0031, 0.349], ["Si", 0.2484, 0.5016, 0.3466], ["Si", 0.7485, 0.0009, 0.3478], ["Si", 0.7576, 0.5089, 0.3475], ["Ge", 0.0041, 0.2518, 0.3484], ["Ge", 0.0069, 0.754, 0.3501], ["Ge", 0.5018, 0.247, 0.3491], ["Ge", 0.5075, 0.7552, 0.3485], ["Ge", 0.1264, 0.1236, 0.3048], ["Ge", 0.3736, 0.3764, 0.3048], ["Ge", 0.1264, 0.6236, 0.3048], ["Ge", 0.3736, 0.8764, 0.3048], ["Ge", 0.6264, 0.1236, 0.3048], ["Ge", 0.8736, 0.3764, 0.3048], ["Ge", 0.6264, 0.6236, 0.3048], ["Ge", 0.8736, 0.8764, 0.3048], ["Ge", 0.0014, 0.9986, 0.2602], ["Ge", 0.2486, 0.2514, 0.2602], ["Ge", 0.0014, 0.4986, 0.2602], ["Ge", 0.2486, 0.7514, 0.2602], ["Ge", 0.5014, 0.9986, 0.2602], ["Ge", 0.7486, 0.2514, 0.2602], ["Ge", 0.5014, 0.4986, 0.2602], ["Ge", 0.7486, 0.7514, 0.2602], ["Ge", 0.3736, 0.1236, 0.2167], ["Ge", 0.3736, 0.6236, 0.2167], ["Ge", 0.8736, 0.1236, 0.2167], ["Ge", 0.8736, 0.6236, 0.2167], ["Si", 0.1264, 0.3764, 0.2167], ["Si", 0.1264, 0.8764, 0.2167], ["Si", 0.6264, 0.3764, 0.2167], ["Si", 0.6264, 0.8764, 0.2167], ["Si", 0.2486, 0.9986, 0.1741], ["Si", 0.2486, 0.4986, 0.1741], ["Si", 0.7486, 0.9986, 0.1741], ["Si", 0.7486, 0.4986, 0.1741], ["Ge", 0.0014, 0.2514, 0.1741], ["Ge", 0.0014, 0.7514, 0.1741], ["Ge", 0.5014, 0.2514, 0.1741], ["Ge", 0.5014, 0.7514, 0.1741], ["Ge", 0.1264, 0.1236, 0.1306], ["Ge", 0.3736, 0.3764, 0.1306], ["Ge", 0.1264, 0.6236, 0.1306], ["Ge", 0.3736, 0.8764, 0.1306], ["Ge", 0.6264, 0.1236, 0.1306], ["Ge", 0.8736, 0.3764, 0.1306], ["Ge", 0.6264, 0.6236, 0.1306], ["Ge", 0.8736, 0.8764, 0.1306], ["Ge", 0.0055, 0.9953, 0.0844], ["Ge", 0.2514, 0.2491, 0.0834], ["Ge", 0.0013, 0.4992, 0.0857], ["Ge", 0.2489, 0.7546, 0.0848], ["Ge", 0.4994, 0.0026, 0.0863], ["Ge", 0.7457, 0.2525, 0.0875], ["Ge", 0.4964, 0.5016, 0.0838], ["Ge", 0.746, 0.7546, 0.0853], ["Ge", 0.372, 0.115, 0.0387], ["Ge", 0.3716, 0.632, 0.0395], ["Ge", 0.8735, 0.1258, 0.0467], ["Ge", 0.868, 0.6232, 0.0433], ["Si", 0.1303, 0.3795, 0.0417], ["Si", 0.1326, 0.8776, 0.0379], ["Si", 0.622, 0.3716, 0.0431], ["Si", 0.6304, 0.8904, 0.0435], ["Si", 0.2451, 0.0054, 0.9913], ["Si", 0.2276, 0.5225, 0.9991], ["Si", 0.7515, 0.0186, 0.001], ["Si", 0.7628, 0.4761, 0.0043], ["Ge", 0.977, 0.2691, 0.0038], ["Ge", 0.015, 0.7268, 0.0001], ["Ge", 0.5272, 0.2176, 0.9975], ["Ge", 0.4886, 0.7874, 0.0004], ["Ta", 0.6703, 0.483, 0.9057], ["Ba", 0.0519, 0.5868, 0.899], ["O", 0.6791, 0.9082, 0.5618], ["O", 0.7286, 0.7226, 0.4859], ["O", 0.9592, 0.7643, 0.9491], ["O", 0.5034, 0.6998, 0.5346], ["O", 0.6859, 0.6526, 0.8902], ["O", 0.0802, 0.2115, 0.6353], ["O", 0.7854, 0.1207, 0.9044], ["O", 0.171, 0.6717, 0.5611], ["Ta", 0.7173, 0.5636, 0.6258], ["Ta", 0.8643, 0.2752, 0.8984], ["O", 0.9206, 0.8389, 0.5857], ["Ta", 0.1308, 0.1591, 0.9258], ["O", 0.2271, 0.7096, 0.4777], ["O", 0.7973, 0.9011, 0.6466], ["Ta", 0.6017, 0.8119, 0.9032], ["O", 0.5032, 0.4701, 0.9088], ["O", 0.6374, 0.7123, 0.7147], ["O", 0.019, 0.9769, 0.7996], ["O", 0.8518, 0.4444, 0.9043], ["Ba", 0.6283, 0.2789, 0.8011], ["O", 0.6628, 0.4794, 0.8446], ["O", 0.2539, 0.4996, 0.8773], ["O", 0.8616, 0.6701, 0.6391], ["O", 0.6538, 0.1923, 0.5621], ["O", 0.4097, 0.2058, 0.7762], ["Ta", 0.6471, 0.6466, 0.8268], ["O", 0.5633, 0.1402, 0.8575], ["O", 0.2401, 0.8701, 0.8622], ["O", 0.059, 0.5261, 0.4814], ["Ta", 0.6258, 0.6161, 0.5165], ["O", 0.0117, 0.4977, 0.8226], ["O", 0.5665, 0.5566, 0.4644], ["O", 0.9385, 0.3143, 0.7651], ["O", 0.556, 0.0273, 0.4855], ["O", 0.9783, 0.2332, 0.948], ["Ba", 0.452, 0.9309, 0.5496], ["O", 0.8624, 0.3784, 0.992], ["O", 0.792, 0.4118, 0.6119], ["O", 0.2134, 0.2624, 0.4839], ["Ta", 0.1917, 0.5786, 0.5122], ["O", 0.1949, 0.1228, 0.8698], ["O", 0.0377, 0.2891, 0.8788], ["O", 0.8846, 0.3776, 0.4503], ["O", 0.9592, 0.5565, 0.7293], ["Ta", 0.6668, 0.8648, 0.6857], ["O", 0.4409, 0.2609, 0.5144], ["O", 0.4057, 0.3639, 0.4376], ["Ta", 0.3085, 0.3408, 0.5421], ["O", 0.5589, 0.2897, 0.6504], ["O", 0.1365, 0.1138, 0.9859], ["O", 0.7217, 0.4664, 0.7591], ["Ta", 0.6023, 0.5601, 0.731], ["O", 0.178, 0.4512, 0.5585], ["O", 0.243, 0.0362, 0.8042], ["O", 0.0063, 0.8331, 0.8685], ["O", 0.7359, 0.6399, 0.5675], ["O", 0.655, 0.1165, 0.9816], ["Ta", 0.2971, 0.192, 0.8171], ["Ba", 0.8372, 0.061, 0.5378], ["O", 0.8519, 0.2747, 0.8391], ["O", 0.3258, 0.4841, 0.5033], ["Ba", 0.4209, 0.1181, 0.6975], ["O", 0.0251, 0.0788, 0.4745], ["O", 0.1053, 0.7028, 0.6417], ["O", 0.4911, 0.2269, 0.9434], ["Ta", 0.7598, 0.8038, 0.5938], ["O", 0.536, 0.5973, 0.7831], ["O", 0.2438, 0.0069, 0.9378], ["Ta", 0.97, 0.8062, 0.6495], ["O", 0.272, 0.0121, 0.4957], ["O", 0.9565, 0.2576, 0.5615], ["O", 0.9618, 0.8321, 0.7051], ["O", 0.6944, 0.5234, 0.9638], ["O", 0.708, 0.2365, 0.4773], ["O", 0.0583, 0.9607, 0.642], ["O", 0.5361, 0.9428, 0.6691], ["Ta", 0.869, 0.4283, 0.728], ["Ta", 0.116, 0.9779, 0.8453], ["O", 0.8782, 0.891, 0.4554], ["O", 0.8408, 0.9627, 0.9671], ["Ta", 0.158, 0.1087, 0.5112], ["Ba", 0.9833, 0.7383, 0.7794], ["Ta", 0.3459, 0.4008, 0.9055], ["O", 0.3703, 0.8822, 0.9778], ["O", 0.4082, 0.8534, 0.4501], ["Ta", 0.9505, 0.3095, 0.6141], ["O", 0.6846, 0.3078, 0.9068], ["O", 0.0151, 0.0346, 0.8985], ["Ta", 0.155, 0.5709, 0.6102], ["O", 0.3705, 0.2902, 0.8596], ["O", 0.779, 0.6879, 0.8006], ["O", 0.4803, 0.4875, 0.7014], ["O", 0.1039, 0.5943, 0.9871], ["O", 0.7226, 0.4845, 0.6835], ["O", 0.7214, 0.2433, 0.7157], ["O", 0.2232, 0.2002, 0.5601], ["Ta", 0.4242, 0.4124, 0.6478], ["O", 0.8199, 0.1889, 0.6325], ["O", 0.5787, 0.7941, 0.843], ["O", 0.4362, 0.7567, 0.9033], ["Ta", 0.914, 0.8964, 0.9144], ["Ta", 0.011, 0.3394, 0.8199], ["O", 0.399, 0.3692, 0.5876], ["Ta", 0.145, 0.0717, 0.6108], ["Ta", 0.7229, 0.2966, 0.6621], ["O", 0.5633, 0.972, 0.9166], ["Ta", 0.6051, 0.2848, 0.5213], ["O", 0.2973, 0.5336, 0.6348], ["O", 0.9072, 0.3452, 0.679], ["O", 0.0323, 0.4625, 0.6189], ["O", 0.1634, 0.2844, 0.8008], ["O", 0.7688, 0.8688, 0.8916], ["O", 0.6314, 0.4455, 0.5332], ["Ba", 0.9148, 0.0715, 0.7203], ["O", 0.1972, 0.7393, 0.9339], ["O", 0.725, 0.9592, 0.7269], ["O", 0.2978, 0.0365, 0.6214], ["O", 0.5627, 0.5169, 0.6216], ["Ta", 0.3016, 0.8435, 0.9166], ["O", 0.5946, 0.7604, 0.9604], ["O", 0.3043, 0.4755, 0.961], ["O", 0.6467, 0.7349, 0.6341], ["Ta", 0.6117, 0.1365, 0.9097], ["O", 0.2381, 0.2792, 0.9304], ["O", 0.3261, 0.3037, 0.6691], ["O", 0.0863, 0.0226, 0.5569]]}, "structure_after_r2scan": {"lattice_angstrom": [[11.229, 0.0, 0.0], [0.0, 11.229, 0.0], [0.0, 0.0, 32.241]], "sites_fractional": [["Ge", 0.9756, 0.9869, 0.43], ["Ge", 0.2758, 0.2784, 0.4327], ["Ge", 0.9877, 0.4796, 0.4326], ["Ge", 0.2829, 0.7785, 0.4326], ["Ge", 0.4996, 0.985, 0.4375], ["Ge", 0.7699, 0.282, 0.4295], ["Ge", 0.489, 0.4854, 0.423], ["Ge", 0.7693, 0.776, 0.4384], ["Ge", 0.3748, 0.1178, 0.3949], ["Ge", 0.3686, 0.6283, 0.3878], ["Ge", 0.8671, 0.1265, 0.3884], ["Ge", 0.8748, 0.6291, 0.3946], ["Si", 0.1312, 0.3796, 0.3901], ["Si", 0.1316, 0.8822, 0.3931], ["Si", 0.6324, 0.381, 0.3845], ["Si", 0.6312, 0.8792, 0.3922], ["Si", 0.2502, 0.0026, 0.3488], ["Si", 0.2476, 0.5012, 0.3465], ["Si", 0.7467, 0.9986, 0.347], ["Si", 0.7557, 0.5073, 0.347], ["Ge", 0.0042, 0.2516, 0.3483], ["Ge", 0.0053, 0.7527, 0.3502], ["Ge", 0.5004, 0.2461, 0.3488], ["Ge", 0.5062, 0.7536, 0.3484], ["Ge", 0.1264, 0.1236, 0.3048], ["Ge", 0.3736, 0.3764, 0.3048], ["Ge", 0.1264, 0.6236, 0.3048], ["Ge", 0.3736, 0.8764, 0.3048], ["Ge", 0.6264, 0.1236, 0.3048], ["Ge", 0.8736, 0.3764, 0.3048], ["Ge", 0.6264, 0.6236, 0.3048], ["Ge", 0.8736, 0.8764, 0.3048], ["Ge", 0.0014, 0.9986, 0.2602], ["Ge", 0.2486, 0.2514, 0.2602], ["Ge", 0.0014, 0.4986, 0.2602], ["Ge", 0.2486, 0.7514, 0.2602], ["Ge", 0.5014, 0.9986, 0.2602], ["Ge", 0.7486, 0.2514, 0.2602], ["Ge", 0.5014, 0.4986, 0.2602], ["Ge", 0.7486, 0.7514, 0.2602], ["Ge", 0.3736, 0.1236, 0.2167], ["Ge", 0.3736, 0.6236, 0.2167], ["Ge", 0.8736, 0.1236, 0.2167], ["Ge", 0.8736, 0.6236, 0.2167], ["Si", 0.1264, 0.3764, 0.2167], ["Si", 0.1264, 0.8764, 0.2167], ["Si", 0.6264, 0.3764, 0.2167], ["Si", 0.6264, 0.8764, 0.2167], ["Si", 0.2486, 0.9986, 0.1741], ["Si", 0.2486, 0.4986, 0.1741], ["Si", 0.7486, 0.9986, 0.1741], ["Si", 0.7486, 0.4986, 0.1741], ["Ge", 0.0014, 0.2514, 0.1741], ["Ge", 0.0014, 0.7514, 0.1741], ["Ge", 0.5014, 0.2514, 0.1741], ["Ge", 0.5014, 0.7514, 0.1741], ["Ge", 0.1264, 0.1236, 0.1306], ["Ge", 0.3736, 0.3764, 0.1306], ["Ge", 0.1264, 0.6236, 0.1306], ["Ge", 0.3736, 0.8764, 0.1306], ["Ge", 0.6264, 0.1236, 0.1306], ["Ge", 0.8736, 0.3764, 0.1306], ["Ge", 0.6264, 0.6236, 0.1306], ["Ge", 0.8736, 0.8764, 0.1306], ["Ge", 0.0051, 0.9935, 0.0856], ["Ge", 0.2518, 0.2477, 0.0851], ["Ge", 0.0005, 0.4984, 0.0865], ["Ge", 0.2506, 0.7516, 0.0854], ["Ge", 0.4997, 0.0007, 0.0873], ["Ge", 0.746, 0.2506, 0.0882], ["Ge", 0.4965, 0.499, 0.0845], ["Ge", 0.7471, 0.7524, 0.0869], ["Ge", 0.3702, 0.1133, 0.0405], ["Ge", 0.3702, 0.6255, 0.04], ["Ge", 0.8706, 0.1204, 0.0475], ["Ge", 0.8656, 0.6215, 0.0442], ["Si", 0.1277, 0.3738, 0.0436], ["Si", 0.1294, 0.8725, 0.0394], ["Si", 0.6207, 0.3675, 0.0436], ["Si", 0.6287, 0.8835, 0.0457], ["Si", 0.2336, 0.0089, 0.9959], ["Si", 0.2224, 0.5158, 0.0017], ["Si", 0.746, 0.0108, 0.0035], ["Si", 0.763, 0.4719, 0.0063], ["Ge", 0.9754, 0.2641, 0.0065], ["Ge", 0.0148, 0.7202, 0.0015], ["Ge", 0.5246, 0.2119, 0.9996], ["Ge", 0.4883, 0.7803, 0.0035], ["Ta", 0.666, 0.4638, 0.9093], ["Ba", 0.0485, 0.585, 0.8982], ["O", 0.6488, 0.9126, 0.5664], ["O", 0.7217, 0.724, 0.4878], ["O", 0.95, 0.7538, 0.9512], ["O", 0.4891, 0.6892, 0.533], ["O", 0.6693, 0.6335, 0.8928], ["O", 0.0546, 0.2115, 0.6396], ["O", 0.7739, 0.1012, 0.9046], ["O", 0.16, 0.6714, 0.5599], ["Ta", 0.6981, 0.5642, 0.6278], ["Ta", 0.855, 0.2558, 0.9007], ["O", 0.8905, 0.8425, 0.5845], ["Ta", 0.122, 0.1519, 0.9279], ["O", 0.2312, 0.713, 0.4792], ["O", 0.7781, 0.902, 0.6502], ["Ta", 0.5912, 0.7946, 0.9057], ["O", 0.4988, 0.4487, 0.9151], ["O", 0.6187, 0.7022, 0.7217], ["O", 0.0123, 0.9774, 0.8057], ["O", 0.8436, 0.4268, 0.9044], ["Ba", 0.6251, 0.2545, 0.8001], ["O", 0.6444, 0.4547, 0.8485], ["O", 0.2535, 0.4992, 0.8811], ["O", 0.8441, 0.6732, 0.6406], ["O", 0.6527, 0.1951, 0.5613], ["O", 0.3995, 0.1956, 0.7785], ["Ta", 0.6218, 0.6218, 0.8306], ["O", 0.5486, 0.1377, 0.8609], ["O", 0.232, 0.8564, 0.8694], ["O", 0.0523, 0.5311, 0.4803], ["Ta", 0.6177, 0.6124, 0.5162], ["O", 0.0046, 0.4739, 0.8276], ["O", 0.5662, 0.5526, 0.464], ["O", 0.9222, 0.3097, 0.7661], ["O", 0.5551, 0.0279, 0.4849], ["O", 0.9672, 0.2224, 0.9509], ["Ba", 0.4289, 0.9136, 0.5392], ["O", 0.8684, 0.3803, 0.9953], ["O", 0.7734, 0.4123, 0.6138], ["O", 0.2086, 0.2615, 0.4843], ["Ta", 0.1853, 0.5801, 0.511], ["O", 0.1921, 0.1095, 0.8739], ["O", 0.0275, 0.2628, 0.8805], ["O", 0.8839, 0.3731, 0.4511], ["O", 0.9304, 0.5612, 0.7349], ["Ta", 0.6608, 0.8518, 0.6935], ["O", 0.4323, 0.2549, 0.5182], ["O", 0.4108, 0.3571, 0.4409], ["Ta", 0.2974, 0.338, 0.5416], ["O", 0.5355, 0.2865, 0.6524], ["O", 0.1271, 0.115, 0.9898], ["O", 0.6981, 0.4488, 0.7606], ["Ta", 0.5787, 0.5479, 0.7345], ["O", 0.167, 0.4515, 0.5581], ["O", 0.2423, 0.0198, 0.8093], ["O", 0.9948, 0.8218, 0.8703], ["O", 0.7126, 0.6453, 0.5713], ["O", 0.6478, 0.1064, 0.9841], ["Ta", 0.2893, 0.1791, 0.8202], ["Ba", 0.8185, 0.0486, 0.5331], ["O", 0.8402, 0.2569, 0.8415], ["O", 0.3172, 0.4799, 0.5036], ["Ba", 0.3844, 0.1117, 0.6993], ["O", 0.011, 0.0808, 0.4737], ["O", 0.0904, 0.704, 0.6376], ["O", 0.4783, 0.2094, 0.9465], ["Ta", 0.733, 0.8097, 0.5977], ["O", 0.5093, 0.5741, 0.7867], ["O", 0.2383, 0.002, 0.9435], ["Ta", 0.9582, 0.8063, 0.6463], ["O", 0.2568, 0.0106, 0.4924], ["O", 0.9416, 0.2458, 0.5648], ["O", 0.969, 0.8369, 0.7011], ["O", 0.6963, 0.5185, 0.9655], ["O", 0.7035, 0.2356, 0.4769], ["O", 0.0293, 0.9685, 0.6363], ["O", 0.536, 0.9487, 0.6884], ["Ta", 0.8503, 0.4273, 0.731], ["Ta", 0.112, 0.9656, 0.85], ["O", 0.874, 0.8882, 0.4561], ["O", 0.8329, 0.9528, 0.9694], ["Ta", 0.1444, 0.1075, 0.5094], ["Ba", 0.928, 0.7719, 0.7767], ["Ta", 0.3381, 0.3927, 0.9086], ["O", 0.3714, 0.8747, 0.982], ["O", 0.4092, 0.8552, 0.4515], ["Ta", 0.9289, 0.3102, 0.6155], ["O", 0.6821, 0.2892, 0.9182], ["O", 0.0108, 0.0198, 0.9031], ["Ta", 0.1402, 0.5667, 0.608], ["O", 0.3551, 0.2817, 0.8626], ["O", 0.7529, 0.6603, 0.8039], ["O", 0.4569, 0.4838, 0.7027], ["O", 0.0967, 0.584, 0.9897], ["O", 0.7007, 0.4815, 0.6856], ["O", 0.7024, 0.2326, 0.7157], ["O", 0.204, 0.2005, 0.5603], ["Ta", 0.4021, 0.41, 0.6492], ["O", 0.7996, 0.1897, 0.6353], ["O", 0.5583, 0.7726, 0.8463], ["O", 0.4258, 0.7392, 0.9102], ["Ta", 0.9033, 0.8841, 0.9166], ["Ta", 0.9987, 0.3185, 0.8211], ["O", 0.3791, 0.3652, 0.5895], ["Ta", 0.1239, 0.0826, 0.6088], ["Ta", 0.6993, 0.2975, 0.6638], ["O", 0.5521, 0.9575, 0.9175], ["Ta", 0.5982, 0.2828, 0.5204], ["O", 0.2792, 0.5338, 0.6355], ["O", 0.8867, 0.348, 0.6808], ["O", 0.0147, 0.4614, 0.6183], ["O", 0.1522, 0.2634, 0.8025], ["O", 0.7579, 0.8494, 0.8944], ["O", 0.6251, 0.4432, 0.5339], ["Ba", 0.9017, 0.0782, 0.7057], ["O", 0.1881, 0.736, 0.9424], ["O", 0.7522, 0.9167, 0.7347], ["O", 0.2687, 0.0429, 0.6268], ["O", 0.5447, 0.516, 0.6238], ["Ta", 0.2968, 0.8343, 0.9237], ["O", 0.5938, 0.7502, 0.9635], ["O", 0.2995, 0.4673, 0.9641], ["O", 0.6297, 0.7335, 0.6412], ["Ta", 0.6001, 0.1222, 0.9124], ["O", 0.2246, 0.2753, 0.9332], ["O", 0.3019, 0.3062, 0.6719], ["O", 0.0772, 0.0185, 0.5546]]}, "definitions": "The barrier for holes is the channel's valence edge less the insulator's, and that for electrons is the insulator's conduction edge less the channel's. By our own rule, the glass's valence edge passes over one filled level for every 20 anions, which in oxides usually puts it 0.2 to 0.7 eV under the highest, and with nitrogen can put it further. Its conduction edge passes over up to as many empty levels that are spread over fewer than ten atoms.", "run_times": ["r²SCAN and HSE06 on the channel's crystal in our DFT code (8 atoms): 227 s on 16 vCPUs (AMD EPYC).", "melt, quench and vibrations of the glass with PET-MAD, 6 runs (96 atoms): 2,279 to 2,693 s each on 4 vCPUs (AMD EPYC).", "r²SCAN relaxation of the glass in our DFT code, 6 runs (96 atoms): 522 to 779 s each on 16 vCPUs (AMD EPYC, Intel Xeon).", "levels of the glass in our DFT code, once with HSE06 and twice with dielectric-dependent PBE0, 6 runs (96 atoms): 203 to 395 s each on 16 vCPUs (AMD EPYC).", "melt and quench of the insulator on the channel with PET-MAD, 10 runs (216 atoms): 884 to 1,114 s each on 16 vCPUs (AMD EPYC, Intel Xeon).", "r²SCAN relaxation of the stack in our DFT code, 10 runs (216 atoms): 244 to 670 s each on 16 vCPUs (AMD EPYC, Intel Xeon)."]}